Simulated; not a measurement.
{"formula": "NaAgBe2F6", "space_group": "C2/c", "property": "refractive index and optical absorption", "method": {"name": "r²SCAN by independent particles, moved to HSE06's gap, without excitons, local fields, phonons or spin–orbit coupling", "program": "dft", "known_error": "In our tests on 54 crystals with direct gaps over 1.2 eV, it missed the refractive index measured below the gap by 3% on average, while Abbe numbers were about a quarter too high, and absorption near the edge was often only half the measured."}, "notes": ["The onsets rest on HSE06's gap, which is too narrow in such halides, and leave out excitons, which lower a real edge and so take back part of that error. In our tests on five, that gap lay from 1.5 eV under the measured edge of absorption to 0.3 above it.", "The remaining notes are on the crystal's structure and ground state.", "r²SCAN puts Cu's and Ag's filled d levels too high, so such a compound's gap is typically 1 to 2 eV too narrow, and can close."], "caution": "Some of these results are doubtful; see the notes after them.", "values": {"refractive_index_at_long_wavelengths": 1.43, "electronic_permittivity": 2.04, "refractive_index_at_589_nm": 1.44, "birefringence_at_long_wavelengths": 0.004, "birefringence_at_589_nm": 0.004, "abbe_number": 94, "onset_of_direct_absorption_at_1_per_μm_eV": 6.79, "onset_above_band_gap_eV": 1.47, "onset_of_direct_absorption_at_10_per_μm_eV": 8.77, "direct_absorption_at_589_nm_per_μm": 0, "efficiency_of_an_ideal_solar_cell_0.5_μm_thick_by_direct_absorption_percent": 0.0}, "structure": {"cell": {"a": 9.844, "b": 9.531, "c": 5.083, "beta": 102.51}, "sites": [["Na", "4e", 0, 0.1012, 0.25], ["Ag", "4e", 0, 0.6929, 0.25], ["Be", "8f", 0.2125, 0.4148, 0.2627], ["F", "8f", 0.13, 0.0857, 0.6705], ["F", "8f", 0.1433, 0.2746, 0.1888], ["F", "8f", 0.1574, 0.4815, 0.5102]], "relaxed_in": "r²SCAN", "starting_structure": "a calculated one from the Alexandria database"}, "ground_state": {"method": "r²SCAN", "program": "dft", "energy_above_hull_meV_per_atom": 2, "magnetic_order": "none"}, "notes_on_the_results": {"notes": ["Every transition is moved up by 1.59 eV, which makes the least direct gap 5.32 eV, as in HSE06. That is also its band gap.", "The transition across r²SCAN's least direct gap, at Γ, is forbidden or nearly so: its Kane energy 2|p|²/m is under 0.01 eV. No transition at that point up to 3.0 eV higher has a mean Kane energy of 1 eV.", "Direct absorption that is under 1 per μm, but can still matter in a thick piece, begins at the least direct gap of 5.32 eV.", "Some polarisation reaches 1 per μm at 6.23 eV, and at 6.87 eV all of them do, a spread of 0.63 eV. The first polarisation lies along b and the last at 46° from c, 90° apart.", "Up to 12 eV, the mean ε₂, smoothed by 0.1 eV, has a peak of 1.4 at 10.2 eV.", "Spin–orbit coupling, which is left out, narrows the band gap by 0.07 eV, and may move the onsets by as much."]}, "run_times": {"this_property": ["HSE06 single point with band energies (20 atoms, 24 k-points, bands at 3 k-points): 13 s on 16 vCPUs (AMD EPYC).", "r²SCAN single point with independent-particle optics (20 atoms, 75 k-points, 128 bands, k·p interpolation between the k-points): 68 s on 4 vCPUs (Intel Xeon).", "r²SCAN single point with independent-particle optics (20 atoms, 75 k-points, 1 k-point for the optics, 33 empty bands): 33 s on 4 vCPUs (Intel Xeon).", "Together these used 10 vCPU-minutes."]}}